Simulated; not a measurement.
{"formula": "Co24Al5", "space_group": "I-43m", "property": "magnetocrystalline anisotropy and orbital moments", "method": {"name": "r²SCAN with spin–orbit coupling, by second variation with a local stand-in for r²SCAN's exchange–correlation kernel in the spins' response", "program": "dft", "known_error": "We haven't tested its orbital moments against measurements."}, "notes": ["Orbital moments are means over a site's atoms, within atomic spheres, in second variation, and positive where parallel to the atom's spin.", "The finest k-mesh has 125 points, with 180 empty bands and a smearing of 0.1 eV.", "An element's sites are numbered as they come in the structure.", "The remaining notes are on the crystal's structure and ground state.", "r²SCAN puts the magnetic metals Cr, Fe and Co too low in energy beside many of their compounds, so one that has been made can seem unstable, most of all where that element is among its competing phases.", "r²SCAN can give a metal moments that are too large, or that the real one lacks, and can choose the wrong order."], "values": {"anisotropy_constant_MJ_per_m3": null, "spin_magnetisation_T": 1.5, "orbital_moments_μB": {"spins along a": {"Co1": 0.067, "Co2": 0.075, "Al1": -0.002, "Al2": -0.002}}}, "structure": {"cell": {"a": 8.689}, "sites": [["Co", "24g", 0.0919, 0.0919, 0.2827], ["Co", "24g", 0.1408, 0.1408, 0.5362], ["Al", "2a", 0, 0, 0], ["Al", "8c", 0.3148, 0.3148, 0.3148]], "relaxed_in": "r²SCAN", "starting_structure": "a calculated one from the Alexandria database"}, "ground_state": {"method": "r²SCAN", "program": "dft", "energy_above_hull_meV_per_atom": 90, "magnetic_order": "ferromagnetic"}, "notes_on_the_results": {"notes": ["Spin–orbit coupling is added to the collinear state by second variation. In r²SCAN the spin moments within atomic spheres are Co1 1.87, Co2 1.90, Al1 −0.06, Al2 −0.05 μB.", "The crystal and its order are cubic, so to second order in the coupling no direction is favoured. The fourth-order constant that is left isn't calculated. In a metal it is usually some hundredths of a MJ/m³, but can be much more where an atom has a large orbital moment."]}, "run_times": {"this_property": ["r²SCAN single point with force-theorem magnetic anisotropy (29 atoms, 5×5×5 k-mesh, spin-polarised): 81 s on 16 vCPUs (AMD EPYC)."]}}